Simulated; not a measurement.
{"formula": "Ba8InSn2", "space_group": "Immm", "property": "orbital make-up of the electronic states", "method": {"name": "r²SCAN, with Löwdin's projections of the states", "program": "our DFT code", "known_error": "In our tests on 61 crystals, our DFT code and VASP agreed within 0.05 eV on a centre and 1 point on a share nine times in ten, but another choice of orbitals often changes a share by 10 to 60% of itself, and typically moves a centre by 0.1 eV, or by 0.3 for an early metal's d and 0.7 for a metal's p."}, "notes": ["Our DFT code projects the states on free atoms' orbitals, made orthogonal by Löwdin's method, and our own script averages over energy, so counts and shares are approximate.", "The values leave out spin–orbit coupling."], "caution": "The crystal's structure or ground state is in some doubt; see the notes after the results.", "values": {"filled_shells": null, "shares_at_the_fermi_level_percent": null}, "structure": {"cell": {"a": 5.783, "b": 9.767, "c": 17.281}, "sites": [["Ba", "4g", 0, 0.3171, 0], ["Ba", "4i", 0, 0, 0.1432], ["Ba", "8l", 0, 0.222, 0.3425], ["In", "2b", 0, 0.5, 0.5], ["Sn", "4j", 0.5, 0, 0.3098]], "relaxed_in": "r²SCAN", "starting_structure": "a calculated one from the Alexandria database"}, "ground_state": {"method": "r²SCAN", "program": "our DFT code", "energy_above_hull_meV_per_atom": 97, "magnetic_order": "ferromagnetic", "kind_of_order_is_decided_in_this_method": false}, "notes_on_the_results": {"notes": ["A run for this analysis departs from the ground state's: a moment differs by 0.27 μB. So one of the two isn't converged, or they are in different states. For that reason its figures, which follow, don't count as the crystal's values. Filled states per atom, of the shells that this analysis covers, with their centre, and in brackets their mean energies around the 10% and the 90% mark: Ba 5p, 6.0 electrons at −14.61 eV (−15.09 to −14.29); In 5s, 1.6 electrons at −4.77 eV (−4.86 to −4.19); In 5p, 3.7 electrons at −0.74 eV (−2.18 to −0.25); Sn 5s, 1.7 electrons at −6.75 eV (−6.89 to −6.26); Sn 5p, 4.2 electrons at −1.45 eV (−2.10 to −0.83). Energies are from the Fermi level, and states are counted down to −17 eV. A shell may have gaps between its marks, and a little weight in a distant band can pull either one far out.", "A run for this analysis departs from the ground state's: a moment differs by 0.27 μB. So one of the two isn't converged, or they are in different states. For that reason its figures, which follow, don't count as the crystal's values. States at the Fermi level, per eV and per atom of each element: Ba 5d 0.432, In 5s 0.019, In 5p 0.322, Sn 5s 0.022 and Sn 5p 0.172. So the states there are 72% Ba 5d, 7% In 5p, 1% Sn 5s, 7% Sn 5p and 13% in other orbitals. The d shell of Ba is wide enough to take in part of its neighbours' states, so its share can be too high. All the states, of both spins, per eV and atom: 0.437 at the Fermi level. Below it they average 0.717 over 0.3 eV and 0.895 over 1.5 eV, and above it 0.703 and 1.213. Within 1.5 eV of the Fermi level, and averaged over about 0.1 eV, that density is highest (1.66) at +0.95 eV. It is lowest (0.44) at the Fermi level.", "The remaining notes are on the crystal's structure and ground state.", "The magnetic order is undecided, since the lowest states are too close to rank with confidence. DFT often gives a metal weak moments that the real one lacks, so this one's may not be real."]}, "run_times": {"this_property": ["Our DFT code, r²SCAN single point with density of states, 8 runs (11 atoms, 12×12×12 k-mesh for the density of states, spin-polarised): from 5.3 min (7×7×7 k-mesh) to 10 min (10×10×10 k-mesh) on 16 vCPUs (Intel Xeon), summing to 64 min.", "Of these, the runs added for the analysis of the shells (methods run: r²SCAN) used 8.6 vCPU-hours.", "Of these, the runs added for the analysis of the Fermi level (methods run: r²SCAN) used 8.4 vCPU-hours.", "A calculation may also rest on runs that weren't added for it."]}}